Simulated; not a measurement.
{"material": "amorphous Hf₀.₈Ti₀.₂O₂ on GaN", "family": "amorphous insulators on GaN and silicon carbide", "design": {"channel": "GaN", "host": "Hf", "guest": "Ti", "share": 0.2, "nitrogen": 0}, "what": "one periodic stack of amorphous Hf₀.₈Ti₀.₂O₂ and GaN(0001), with two interfaces", "formula": "Ga120Hf28Ti7H18N120O79", "method": "Quenched from the melt with the learned potential PET-MAD, and partly relaxed in r²SCAN with the channel's inner planes held. The barriers use this stack's line-up, HSE06 edges for the channel, and dielectric-dependent PBE0 edges for the vibrating glass. The channel is two mirrored halves, whose backs are capped with hydrogen and face each other across a gap.", "check_against_measurements": {"summary": "Barriers for holes were compared with 18 photoemission values from three groups, mostly of simple oxides on GaN. A change of insulator within one group's values was 0.63 eV off, against 1.03 eV for predicting no change, but among the metal oxides alone it was hardly better than predicting no change. Barriers for electrons failed the same check (1.6 eV off, no better than no change), and oxynitrides, the interface's own dipole and the other properties are unchecked.", "properties": {"barrier for holes": {"bar": "missed, with an error in a change of 0.63 eV, where 0.5 was allowed and predicting no change gives 1.03", "least_change_taken_as_resolved": "0.65 eV"}}, "failed": {"barrier for electrons": "an error in a change of 1.63 eV, against a bar of 0.50 and 1.60 for predicting no change"}}, "known_limit": "Against 12 measured cases on GaN and SiC, ten of this method's conduction edges were within about 0.8 eV, as often high as low. MgO's was about 3 eV too low, and that of an oxide of Al and Ti 1.5 eV too high. So a change in the barrier for electrons between insulators was no better than predicting none.", "caveats": ["By our own rule, a cell is partly crystallised if its cations' strongest Bragg peak is over half a perfect crystal's. Glassy ones have 0.15 to 0.4 of it, and some lie between.", "The hybrid's gaps of these glasses can miss those of real films by about 2 eV either way. Silica's is 9.9 eV against a measured 8.9 (Afanas'ev and Stesmans, 2000), and MgO's barriers on GaN are 2.3 eV for holes and 0.1 for electrons, against a measured 1.2 and 2.8 (Supardan and colleagues, 2019)."], "against_photoemission": "This very pair wasn't compared. In the check's HfO₂ on GaN, the barrier for holes is 0.31 eV above the median of 2 series of measurements (whose values span 1.3 eV). This design may miss by another amount.", "quench_ps": 13.8, "partly_crystallised": false, "strongest_bragg_peak_of_the_cations": 0.364, "barriers_ev": {"electrons": 1.286, "holes": 1.153}, "r2scan_gap_at_one_k_point_ev": 2.416, "largest_force_left_ev_angstrom": 0.08, "structure_from_learned_potential": {"lattice_angstrom": [[9.567, 5.524, 0.0], [-9.567, 5.524, 0.0], [0.0, 0.0, 44.068]], "sites_fractional": [["Ga", 0.9988, 0.505, 0.6339], ["Ga", 0.1703, 0.8356, 0.6375], ["Ga", 0.9965, 0.9956, 0.6363], ["Ga", 0.1576, 0.3235, 0.6385], ["Ga", 0.33, 0.6607, 0.6342], ["Ga", 0.3236, 0.1642, 0.6355], ["Ga", 0.4939, 0.4983, 0.6366], ["Ga", 0.6611, 0.8322, 0.638], ["Ga", 0.4992, 0.9997, 0.6358], ["Ga", 0.6699, 0.335, 0.6352], ["Ga", 0.8285, 0.6641, 0.6391], ["Ga", 0.8286, 0.1648, 0.638], ["N", 0.1683, 0.6695, 0.6211], ["N", 0.3332, 0.0014, 0.6218], ["N", 0.1587, 0.1623, 0.6206], ["N", 0.3248, 0.4901, 0.622], ["N", 0.4967, 0.8308, 0.6221], ["N", 0.4971, 0.3314, 0.6234], ["N", 0.6626, 0.6665, 0.6229], ["N", 0.8287, 0.9983, 0.6231], ["N", 0.6651, 0.1662, 0.6216], ["N", 0.8326, 0.5051, 0.6205], ["N", 0.9988, 0.8281, 0.6234], ["N", 0.9957, 0.3325, 0.6231], ["Ga", 0.167, 0.6677, 0.5772], ["Ga", 0.3332, 0.9999, 0.5777], ["Ga", 0.1655, 0.1663, 0.5772], ["Ga", 0.3319, 0.4977, 0.5777], ["Ga", 0.5004, 0.8333, 0.5777], ["Ga", 0.4996, 0.333, 0.5782], ["Ga", 0.6668, 0.667, 0.5784], ["Ga", 0.8326, 0.9999, 0.5784], ["Ga", 0.6669, 0.1667, 0.5776], ["Ga", 0.8333, 0.5016, 0.5771], ["Ga", 0.9997, 0.8319, 0.5786], ["Ga", 0.9996, 0.3326, 0.5783], ["N", 0.0, 0.5, 0.5632], ["N", 0.1667, 0.8333, 0.5632], ["N", 0.0, 0.0, 0.5632], ["N", 0.1667, 0.3333, 0.5632], ["N", 0.3333, 0.6667, 0.5632], ["N", 0.3333, 0.1667, 0.5632], ["N", 0.5, 0.5, 0.5632], ["N", 0.6667, 0.8333, 0.5632], ["N", 0.5, 0.0, 0.5632], ["N", 0.6667, 0.3333, 0.5632], ["N", 0.8333, 0.6667, 0.5632], ["N", 0.8333, 0.1667, 0.5632], ["Ga", 0.0, 0.5, 0.5188], ["Ga", 0.1667, 0.8333, 0.5188], ["Ga", 0.0, 0.0, 0.5188], ["Ga", 0.1667, 0.3333, 0.5188], ["Ga", 0.3333, 0.6667, 0.5188], ["Ga", 0.3333, 0.1667, 0.5188], ["Ga", 0.5, 0.5, 0.5188], ["Ga", 0.6667, 0.8333, 0.5188], ["Ga", 0.5, 0.0, 0.5188], ["Ga", 0.6667, 0.3333, 0.5188], ["Ga", 0.8333, 0.6667, 0.5188], ["Ga", 0.8333, 0.1667, 0.5188], ["N", 0.1667, 0.6667, 0.5043], ["N", 0.3333, 1.0, 0.5043], ["N", 0.1667, 0.1667, 0.5043], ["N", 0.3333, 0.5, 0.5043], ["N", 0.5, 0.8333, 0.5043], ["N", 0.5, 0.3333, 0.5043], ["N", 0.6667, 0.6667, 0.5043], ["N", 0.8333, 1.0, 0.5043], ["N", 0.6667, 0.1667, 0.5043], ["N", 0.8333, 0.5, 0.5043], ["N", 0.0, 0.8333, 0.5043], ["N", 1.0, 0.3333, 0.5043], ["Ga", 0.1667, 0.6667, 0.4599], ["Ga", 0.3333, 1.0, 0.4599], ["Ga", 0.1667, 0.1667, 0.4599], ["Ga", 0.3333, 0.5, 0.4599], ["Ga", 0.5, 0.8333, 0.4599], ["Ga", 0.5, 0.3333, 0.4599], ["Ga", 0.6667, 0.6667, 0.4599], ["Ga", 0.8333, 1.0, 0.4599], ["Ga", 0.6667, 0.1667, 0.4599], ["Ga", 0.8333, 0.5, 0.4599], ["Ga", 0.0, 0.8333, 0.4599], ["Ga", 1.0, 0.3333, 0.4599], ["N", 0.0, 0.5, 0.4454], ["N", 0.1667, 0.8333, 0.4454], ["N", 0.0, 0.0, 0.4454], ["N", 0.1667, 0.3333, 0.4454], ["N", 0.3333, 0.6667, 0.4454], ["N", 0.3333, 0.1667, 0.4454], ["N", 0.5, 0.5, 0.4454], ["N", 0.6667, 0.8333, 0.4454], ["N", 0.5, 0.0, 0.4454], ["N", 0.6667, 0.3333, 0.4454], ["N", 0.8333, 0.6667, 0.4454], ["N", 0.8333, 0.1667, 0.4454], ["Ga", 0.0, 0.5, 0.4009], ["Ga", 0.1667, 0.8333, 0.4009], ["Ga", 0.0, 0.0, 0.4009], ["Ga", 0.1667, 0.3333, 0.4009], ["Ga", 0.3333, 0.6667, 0.4009], ["Ga", 0.3333, 0.1667, 0.4009], ["Ga", 0.5, 0.5, 0.4009], ["Ga", 0.6667, 0.8333, 0.4009], ["Ga", 0.5, 0.0, 0.4009], ["Ga", 0.6667, 0.3333, 0.4009], ["Ga", 0.8333, 0.6667, 0.4009], ["Ga", 0.8333, 0.1667, 0.4009], ["N", 0.1667, 0.6667, 0.3864], ["N", 0.3333, 1.0, 0.3864], ["N", 0.1667, 0.1667, 0.3864], ["N", 0.3333, 0.5, 0.3864], ["N", 0.5, 0.8333, 0.3864], ["N", 0.5, 0.3333, 0.3864], ["N", 0.6667, 0.6667, 0.3864], ["N", 0.8333, 1.0, 0.3864], ["N", 0.6667, 0.1667, 0.3864], ["N", 0.8333, 0.5, 0.3864], ["N", 0.0, 0.8333, 0.3864], ["N", 1.0, 0.3333, 0.3864], ["H", 0.3333, 1.0, 0.3633], ["H", 0.1667, 0.1667, 0.3633], ["H", 0.3333, 0.5, 0.3633], ["H", 0.5, 0.8333, 0.3633], ["H", 0.6667, 0.6667, 0.3633], ["H", 0.6667, 0.1667, 0.3633], ["H", 0.8333, 0.5, 0.3633], ["H", 0.0, 0.8333, 0.3633], ["H", 1.0, 0.3333, 0.3633], ["Ga", 0.0005, 0.4998, 0.9976], ["Ga", 0.1656, 0.8316, 0.0014], ["Ga", 0.0036, 0.0007, 0.0009], ["Ga", 0.1646, 0.3337, 0.0003], ["Ga", 0.3304, 0.6645, 0.0003], ["Ga", 0.3363, 0.1761, 0.9991], ["Ga", 0.503, 0.5048, 0.9997], ["Ga", 0.6692, 0.8346, 0.9999], ["Ga", 0.4968, 0.9978, 0.0008], ["Ga", 0.6671, 0.3329, 0.0008], ["Ga", 0.8346, 0.6682, 0.0004], ["Ga", 0.8302, 0.1665, 0.0001], ["N", 0.1644, 0.6645, 0.0151], ["N", 0.3321, 0.0043, 0.0137], ["N", 0.1669, 0.1688, 0.0145], ["N", 0.3338, 0.4998, 0.0143], ["N", 0.4998, 0.8315, 0.0139], ["N", 0.5043, 0.3388, 0.0149], ["N", 0.6695, 0.6695, 0.0149], ["N", 0.8356, 0.0019, 0.0144], ["N", 0.6633, 0.164, 0.015], ["N", 0.8351, 0.501, 0.014], ["N", 0.0005, 0.8338, 0.0151], ["N", 0.9961, 0.3329, 0.0143], ["Ga", 0.1658, 0.6656, 0.059], ["Ga", 0.3333, 0.0012, 0.0586], ["Ga", 0.167, 0.1672, 0.0588], ["Ga", 0.3337, 0.5, 0.0587], ["Ga", 0.5001, 0.8329, 0.0587], ["Ga", 0.5008, 0.3343, 0.0588], ["Ga", 0.6671, 0.6669, 0.0589], ["Ga", 0.8337, 0.0003, 0.0588], ["Ga", 0.6665, 0.1664, 0.0591], ["Ga", 0.8342, 0.5002, 0.0584], ["Ga", 0.9998, 0.8333, 0.0592], ["Ga", 0.9993, 0.3336, 0.0585], ["N", 0.0, 0.5, 0.0735], ["N", 0.1667, 0.8333, 0.0735], ["N", 0.0, 0.0, 0.0735], ["N", 0.1667, 0.3333, 0.0735], ["N", 0.3333, 0.6667, 0.0735], ["N", 0.3333, 0.1667, 0.0735], ["N", 0.5, 0.5, 0.0735], ["N", 0.6667, 0.8333, 0.0735], ["N", 0.5, 0.0, 0.0735], ["N", 0.6667, 0.3333, 0.0735], ["N", 0.8333, 0.6667, 0.0735], ["N", 0.8333, 0.1667, 0.0735], ["Ga", 0.0, 0.5, 0.1179], ["Ga", 0.1667, 0.8333, 0.1179], ["Ga", 0.0, 0.0, 0.1179], ["Ga", 0.1667, 0.3333, 0.1179], ["Ga", 0.3333, 0.6667, 0.1179], ["Ga", 0.3333, 0.1667, 0.1179], ["Ga", 0.5, 0.5, 0.1179], ["Ga", 0.6667, 0.8333, 0.1179], ["Ga", 0.5, 0.0, 0.1179], ["Ga", 0.6667, 0.3333, 0.1179], ["Ga", 0.8333, 0.6667, 0.1179], ["Ga", 0.8333, 0.1667, 0.1179], ["N", 0.1667, 0.6667, 0.1324], ["N", 0.3333, 1.0, 0.1324], ["N", 0.1667, 0.1667, 0.1324], ["N", 0.3333, 0.5, 0.1324], ["N", 0.5, 0.8333, 0.1324], ["N", 0.5, 0.3333, 0.1324], ["N", 0.6667, 0.6667, 0.1324], ["N", 0.8333, 1.0, 0.1324], ["N", 0.6667, 0.1667, 0.1324], ["N", 0.8333, 0.5, 0.1324], ["N", 0.0, 0.8333, 0.1324], ["N", 1.0, 0.3333, 0.1324], ["Ga", 0.1667, 0.6667, 0.1768], ["Ga", 0.3333, 1.0, 0.1768], ["Ga", 0.1667, 0.1667, 0.1768], ["Ga", 0.3333, 0.5, 0.1768], ["Ga", 0.5, 0.8333, 0.1768], ["Ga", 0.5, 0.3333, 0.1768], ["Ga", 0.6667, 0.6667, 0.1768], ["Ga", 0.8333, 1.0, 0.1768], ["Ga", 0.6667, 0.1667, 0.1768], ["Ga", 0.8333, 0.5, 0.1768], ["Ga", 0.0, 0.8333, 0.1768], ["Ga", 1.0, 0.3333, 0.1768], ["N", 0.0, 0.5, 0.1913], ["N", 0.1667, 0.8333, 0.1913], ["N", 0.0, 0.0, 0.1913], ["N", 0.1667, 0.3333, 0.1913], ["N", 0.3333, 0.6667, 0.1913], ["N", 0.3333, 0.1667, 0.1913], ["N", 0.5, 0.5, 0.1913], ["N", 0.6667, 0.8333, 0.1913], ["N", 0.5, 0.0, 0.1913], ["N", 0.6667, 0.3333, 0.1913], ["N", 0.8333, 0.6667, 0.1913], ["N", 0.8333, 0.1667, 0.1913], ["Ga", 0.0, 0.5, 0.2357], ["Ga", 0.1667, 0.8333, 0.2357], ["Ga", 0.0, 0.0, 0.2357], ["Ga", 0.1667, 0.3333, 0.2357], ["Ga", 0.3333, 0.6667, 0.2357], ["Ga", 0.3333, 0.1667, 0.2357], ["Ga", 0.5, 0.5, 0.2357], ["Ga", 0.6667, 0.8333, 0.2357], ["Ga", 0.5, 0.0, 0.2357], ["Ga", 0.6667, 0.3333, 0.2357], ["Ga", 0.8333, 0.6667, 0.2357], ["Ga", 0.8333, 0.1667, 0.2357], ["N", 0.1667, 0.6667, 0.2503], ["N", 0.3333, 1.0, 0.2503], ["N", 0.1667, 0.1667, 0.2503], ["N", 0.3333, 0.5, 0.2503], ["N", 0.5, 0.8333, 0.2503], ["N", 0.5, 0.3333, 0.2503], ["N", 0.6667, 0.6667, 0.2503], ["N", 0.8333, 1.0, 0.2503], ["N", 0.6667, 0.1667, 0.2503], ["N", 0.8333, 0.5, 0.2503], ["N", 0.0, 0.8333, 0.2503], ["N", 1.0, 0.3333, 0.2503], ["H", 0.3333, 1.0, 0.2734], ["H", 0.1667, 0.1667, 0.2734], ["H", 0.3333, 0.5, 0.2734], ["H", 0.5, 0.8333, 0.2734], ["H", 0.6667, 0.6667, 0.2734], ["H", 0.6667, 0.1667, 0.2734], ["H", 0.8333, 0.5, 0.2734], ["H", 0.0, 0.8333, 0.2734], ["H", 1.0, 0.3333, 0.2734], ["Hf", 0.7319, 0.693, 0.834], ["O", 0.9769, 0.9682, 0.6777], ["O", 0.0648, 0.9806, 0.8621], ["O", 0.2128, 0.8419, 0.6795], ["O", 0.9581, 0.1812, 0.8447], ["Hf", 0.4234, 0.3808, 0.8307], ["Hf", 0.634, 0.1493, 0.9313], ["O", 0.9972, 0.499, 0.9551], ["O", 0.1775, 0.263, 0.7394], ["O", 0.8516, 0.3313, 0.8435], ["O", 0.6807, 0.3227, 0.959], ["O", 0.6915, 0.2372, 0.795], ["Hf", 0.8666, 0.0187, 0.9344], ["O", 0.0059, 0.1552, 0.9028], ["O", 0.0775, 0.0404, 0.7851], ["O", 0.5134, 0.2486, 0.7082], ["Ti", 0.121, 0.1324, 0.7036], ["O", 0.7776, 0.0259, 0.795], ["O", 0.2803, 0.6765, 0.9024], ["O", 0.8827, 0.7738, 0.7469], ["O", 0.7411, 0.0673, 0.9025], ["O", 0.3626, 0.5222, 0.735], ["O", 0.7242, 0.382, 0.6748], ["O", 0.3015, 0.6638, 0.9587], ["O", 0.22, 0.9363, 0.9098], ["Hf", 0.3635, 0.0456, 0.7028], ["O", 0.3738, 0.7551, 0.7263], ["O", 0.45, 0.9243, 0.793], ["O", 0.1453, 0.3569, 0.9596], ["O", 0.6225, 0.6489, 0.7248], ["O", 0.1915, 0.5969, 0.7805], ["Hf", 0.592, 0.9016, 0.8765], ["Hf", 0.9038, 0.2645, 0.8827], ["Hf", 0.8151, 0.8347, 0.7066], ["O", 0.3299, 0.009, 0.8475], ["Hf", 0.4422, 0.362, 0.9266], ["O", 0.544, 0.2872, 0.8399], ["Hf", 0.5794, 0.8565, 0.8096], ["O", 0.7139, 0.9118, 0.7368], ["O", 0.6545, 0.5175, 0.9154], ["Hf", 0.3664, 0.5804, 0.8763], ["O", 0.3217, 0.632, 0.6761], ["Hf", 0.7547, 0.4265, 0.8248], ["O", 0.5569, 0.7296, 0.9032], ["O", 0.4866, 0.5036, 0.6791], ["Hf", 0.6084, 0.2507, 0.7509], ["O", 0.5015, 0.2094, 0.9127], ["O", 0.6975, 0.84, 0.958], ["Hf", 0.1586, 0.4229, 0.759], ["Hf", 0.9959, 0.7105, 0.7728], ["Hf", 0.6492, 0.0198, 0.7108], ["O", 0.1587, 0.8207, 0.9594], ["Hf", 0.015, 0.829, 0.9295], ["O", 0.4431, 0.7572, 0.8478], ["Hf", 0.8339, 0.4984, 0.9307], ["O", 0.6859, 0.7565, 0.791], ["O", 0.2351, 0.0681, 0.7324], ["O", 0.0649, 0.4597, 0.7252], ["O", 0.1428, 0.7424, 0.7403], ["O", 0.3294, 0.4597, 0.9142], ["Hf", 0.8728, 0.9327, 0.7711], ["O", 0.882, 0.5303, 0.7911], ["Hf", 0.635, 0.4696, 0.7047], ["O", 0.847, 0.6723, 0.9578], ["Hf", 0.5313, 0.571, 0.768], ["O", 0.2492, 0.1785, 0.8237], ["Hf", 0.3179, 0.8285, 0.9319], ["O", 0.7579, 0.2039, 0.7336], ["O", 0.9622, 0.0239, 0.7295], ["O", 0.0136, 0.5321, 0.6755], ["O", 0.2703, 0.1269, 0.6759], ["O", 0.8402, 0.838, 0.913], ["Ti", 0.8593, 0.2063, 0.8116], ["O", 0.7939, 0.6625, 0.6812], ["O", 0.7994, 0.1362, 0.9582], ["O", 0.8076, 0.5842, 0.852], ["O", 0.4838, 0.9857, 0.9583], ["O", 0.9722, 0.6611, 0.9078], ["O", 0.4712, 0.9728, 0.9003], ["O", 0.9265, 0.8082, 0.8084], ["O", 0.9982, 0.2965, 0.7862], ["Ti", 0.3159, 0.768, 0.7681], ["O", 0.8059, 0.1691, 0.68], ["Ti", 0.1778, 0.4915, 0.9339], ["O", 0.1207, 0.2622, 0.6786], ["Hf", 0.8687, 0.3631, 0.7025], ["O", 0.7114, 0.8559, 0.8479], ["O", 0.4497, 0.7056, 0.78], ["Hf", 0.1283, 0.1824, 0.8659], ["O", 0.3519, 0.2405, 0.9603], ["O", 0.3471, 0.4021, 0.7881], ["O", 0.6481, 0.8367, 0.6812], ["O", 0.7826, 0.3223, 0.9059], ["O", 0.7807, 0.4439, 0.7301], ["Hf", 0.2627, 0.1906, 0.7697], ["Hf", 0.1321, 0.9571, 0.8226], ["O", 0.55, 0.4118, 0.7489], ["Ti", 0.3566, 0.0759, 0.8879], ["O", 0.5261, 0.5424, 0.9582], ["Hf", 0.4968, 0.0996, 0.8181], ["O", 0.0708, 0.4231, 0.8987], ["O", 0.5052, 0.006, 0.6777], ["O", 0.5276, 0.5614, 0.8553], ["O", 0.1758, 0.8338, 0.7955], ["O", 0.4322, 0.1706, 0.781], ["O", 0.6137, 0.5103, 0.8062], ["O", 0.2613, 0.3967, 0.8524], ["Hf", 0.1818, 0.6688, 0.7024], ["O", 0.3112, 0.2212, 0.8881], ["Ti", 0.4552, 0.6336, 0.7043], ["Ti", 0.6616, 0.6854, 0.9305], ["O", 0.6191, 0.0368, 0.8404], ["O", 0.0078, 0.9928, 0.9582], ["O", 0.4986, 0.0393, 0.7358]]}, "structure_after_r2scan": {"lattice_angstrom": [[9.567, 5.524, 0.0], [-9.567, 5.524, 0.0], [0.0, 0.0, 44.068]], "sites_fractional": [["Ga", 0.0012, 0.5057, 0.6341], ["Ga", 0.1725, 0.8356, 0.6379], ["Ga", 0.999, 0.9962, 0.6362], ["Ga", 0.16, 0.3241, 0.6386], ["Ga", 0.3324, 0.6614, 0.6344], ["Ga", 0.3263, 0.1647, 0.6356], ["Ga", 0.4966, 0.4987, 0.6365], ["Ga", 0.6638, 0.8331, 0.638], ["Ga", 0.5012, 0.0001, 0.6359], ["Ga", 0.6725, 0.3355, 0.6353], ["Ga", 0.8311, 0.665, 0.639], ["Ga", 0.8309, 0.1651, 0.6377], ["N", 0.1708, 0.6703, 0.6213], ["N", 0.3349, 0.0015, 0.6219], ["N", 0.1614, 0.1629, 0.6208], ["N", 0.3273, 0.4908, 0.6222], ["N", 0.4991, 0.8314, 0.6221], ["N", 0.4997, 0.332, 0.6234], ["N", 0.665, 0.6671, 0.6229], ["N", 0.8312, 0.9986, 0.623], ["N", 0.6672, 0.1666, 0.6215], ["N", 0.835, 0.5056, 0.6206], ["N", 0.0013, 0.8289, 0.6234], ["N", 0.9981, 0.3331, 0.6231], ["Ga", 0.1674, 0.668, 0.5774], ["Ga", 0.3333, 0.9999, 0.5779], ["Ga", 0.1657, 0.1664, 0.5774], ["Ga", 0.332, 0.4977, 0.5778], ["Ga", 0.5006, 0.8334, 0.5778], ["Ga", 0.5, 0.3331, 0.5782], ["Ga", 0.6671, 0.6672, 0.5784], ["Ga", 0.8329, 0.9999, 0.5783], ["Ga", 0.6671, 0.1667, 0.5776], ["Ga", 0.8337, 0.5018, 0.5772], ["Ga", 0.0001, 0.832, 0.5786], ["Ga", 0.9999, 0.3327, 0.5784], ["N", 0.0, 0.5, 0.5632], ["N", 0.1667, 0.8333, 0.5632], ["N", 0.0, 0.0, 0.5632], ["N", 0.1667, 0.3333, 0.5632], ["N", 0.3333, 0.6667, 0.5632], ["N", 0.3333, 0.1667, 0.5632], ["N", 0.5, 0.5, 0.5632], ["N", 0.6667, 0.8333, 0.5632], ["N", 0.5, 0.0, 0.5632], ["N", 0.6667, 0.3333, 0.5632], ["N", 0.8333, 0.6667, 0.5632], ["N", 0.8333, 0.1667, 0.5632], ["Ga", 0.0, 0.5, 0.5188], ["Ga", 0.1667, 0.8333, 0.5188], ["Ga", 0.0, 0.0, 0.5188], ["Ga", 0.1667, 0.3333, 0.5188], ["Ga", 0.3333, 0.6667, 0.5188], ["Ga", 0.3333, 0.1667, 0.5188], ["Ga", 0.5, 0.5, 0.5188], ["Ga", 0.6667, 0.8333, 0.5188], ["Ga", 0.5, 0.0, 0.5188], ["Ga", 0.6667, 0.3333, 0.5188], ["Ga", 0.8333, 0.6667, 0.5188], ["Ga", 0.8333, 0.1667, 0.5188], ["N", 0.1667, 0.6667, 0.5043], ["N", 0.3333, 1.0, 0.5043], ["N", 0.1667, 0.1667, 0.5043], ["N", 0.3333, 0.5, 0.5043], ["N", 0.5, 0.8333, 0.5043], ["N", 0.5, 0.3333, 0.5043], ["N", 0.6667, 0.6667, 0.5043], ["N", 0.8333, 1.0, 0.5043], ["N", 0.6667, 0.1667, 0.5043], ["N", 0.8333, 0.5, 0.5043], ["N", 0.0, 0.8333, 0.5043], ["N", 1.0, 0.3333, 0.5043], ["Ga", 0.1667, 0.6667, 0.4599], ["Ga", 0.3333, 1.0, 0.4599], ["Ga", 0.1667, 0.1667, 0.4599], ["Ga", 0.3333, 0.5, 0.4599], ["Ga", 0.5, 0.8333, 0.4599], ["Ga", 0.5, 0.3333, 0.4599], ["Ga", 0.6667, 0.6667, 0.4599], ["Ga", 0.8333, 1.0, 0.4599], ["Ga", 0.6667, 0.1667, 0.4599], ["Ga", 0.8333, 0.5, 0.4599], ["Ga", 0.0, 0.8333, 0.4599], ["Ga", 1.0, 0.3333, 0.4599], ["N", 0.0, 0.5, 0.4454], ["N", 0.1667, 0.8333, 0.4454], ["N", 0.0, 0.0, 0.4454], ["N", 0.1667, 0.3333, 0.4454], ["N", 0.3333, 0.6667, 0.4454], ["N", 0.3333, 0.1667, 0.4454], ["N", 0.5, 0.5, 0.4454], ["N", 0.6667, 0.8333, 0.4454], ["N", 0.5, 0.0, 0.4454], ["N", 0.6667, 0.3333, 0.4454], ["N", 0.8333, 0.6667, 0.4454], ["N", 0.8333, 0.1667, 0.4454], ["Ga", 0.0, 0.5, 0.4009], ["Ga", 0.1667, 0.8333, 0.4009], ["Ga", 0.0, 0.0, 0.4009], ["Ga", 0.1667, 0.3333, 0.4009], ["Ga", 0.3333, 0.6667, 0.4009], ["Ga", 0.3333, 0.1667, 0.4009], ["Ga", 0.5, 0.5, 0.4009], ["Ga", 0.6667, 0.8333, 0.4009], ["Ga", 0.5, 0.0, 0.4009], ["Ga", 0.6667, 0.3333, 0.4009], ["Ga", 0.8333, 0.6667, 0.4009], ["Ga", 0.8333, 0.1667, 0.4009], ["N", 0.1667, 0.6667, 0.3864], ["N", 0.3333, 1.0, 0.3864], ["N", 0.1667, 0.1667, 0.3864], ["N", 0.3333, 0.5, 0.3864], ["N", 0.5, 0.8333, 0.3864], ["N", 0.5, 0.3333, 0.3864], ["N", 0.6667, 0.6667, 0.3864], ["N", 0.8333, 1.0, 0.3864], ["N", 0.6667, 0.1667, 0.3864], ["N", 0.8333, 0.5, 0.3864], ["N", 0.0, 0.8333, 0.3864], ["N", 1.0, 0.3333, 0.3864], ["H", 0.3333, 1.0, 0.3633], ["H", 0.1667, 0.1667, 0.3633], ["H", 0.3333, 0.5, 0.3633], ["H", 0.5, 0.8333, 0.3633], ["H", 0.6667, 0.6667, 0.3633], ["H", 0.6667, 0.1667, 0.3633], ["H", 0.8333, 0.5, 0.3633], ["H", 0.0, 0.8333, 0.3633], ["H", 1.0, 0.3333, 0.3633], ["Ga", 0.0007, 0.4999, 0.998], ["Ga", 0.1665, 0.8315, 0.0014], ["Ga", 0.0047, 0.0012, 0.001], ["Ga", 0.1659, 0.3346, 0.0004], ["Ga", 0.3311, 0.6647, 0.0005], ["Ga", 0.3368, 0.1758, 0.999], ["Ga", 0.504, 0.5049, 0.9997], ["Ga", 0.6702, 0.8346, 0.9998], ["Ga", 0.4977, 0.9981, 0.0009], ["Ga", 0.6675, 0.3328, 0.0006], ["Ga", 0.8353, 0.6682, 0.0003], ["Ga", 0.8311, 0.1663, 0.0002], ["N", 0.1654, 0.6647, 0.0152], ["N", 0.3328, 0.0042, 0.0138], ["N", 0.1681, 0.1694, 0.0145], ["N", 0.3351, 0.5004, 0.0144], ["N", 0.501, 0.832, 0.014], ["N", 0.5046, 0.3386, 0.0148], ["N", 0.6704, 0.6697, 0.0149], ["N", 0.8365, 0.0017, 0.0145], ["N", 0.6643, 0.1643, 0.0149], ["N", 0.835, 0.5009, 0.0141], ["N", 0.0013, 0.8338, 0.015], ["N", 0.9972, 0.333, 0.0143], ["Ga", 0.1659, 0.6656, 0.059], ["Ga", 0.3333, 0.0012, 0.0585], ["Ga", 0.1671, 0.1673, 0.0588], ["Ga", 0.3338, 0.5, 0.0587], ["Ga", 0.5003, 0.8329, 0.0587], ["Ga", 0.5008, 0.3343, 0.0587], ["Ga", 0.6672, 0.6669, 0.0589], ["Ga", 0.8338, 0.0003, 0.0587], ["Ga", 0.6665, 0.1665, 0.059], ["Ga", 0.8341, 0.5003, 0.0584], ["Ga", 0.9999, 0.8332, 0.0591], ["Ga", 0.9994, 0.3337, 0.0585], ["N", 0.0, 0.5, 0.0735], ["N", 0.1667, 0.8333, 0.0735], ["N", 0.0, 0.0, 0.0735], ["N", 0.1667, 0.3333, 0.0735], ["N", 0.3333, 0.6667, 0.0735], ["N", 0.3333, 0.1667, 0.0735], ["N", 0.5, 0.5, 0.0735], ["N", 0.6667, 0.8333, 0.0735], ["N", 0.5, 0.0, 0.0735], ["N", 0.6667, 0.3333, 0.0735], ["N", 0.8333, 0.6667, 0.0735], ["N", 0.8333, 0.1667, 0.0735], ["Ga", 0.0, 0.5, 0.1179], ["Ga", 0.1667, 0.8333, 0.1179], ["Ga", 0.0, 0.0, 0.1179], ["Ga", 0.1667, 0.3333, 0.1179], ["Ga", 0.3333, 0.6667, 0.1179], ["Ga", 0.3333, 0.1667, 0.1179], ["Ga", 0.5, 0.5, 0.1179], ["Ga", 0.6667, 0.8333, 0.1179], ["Ga", 0.5, 0.0, 0.1179], ["Ga", 0.6667, 0.3333, 0.1179], ["Ga", 0.8333, 0.6667, 0.1179], ["Ga", 0.8333, 0.1667, 0.1179], ["N", 0.1667, 0.6667, 0.1324], ["N", 0.3333, 1.0, 0.1324], ["N", 0.1667, 0.1667, 0.1324], ["N", 0.3333, 0.5, 0.1324], ["N", 0.5, 0.8333, 0.1324], ["N", 0.5, 0.3333, 0.1324], ["N", 0.6667, 0.6667, 0.1324], ["N", 0.8333, 1.0, 0.1324], ["N", 0.6667, 0.1667, 0.1324], ["N", 0.8333, 0.5, 0.1324], ["N", 0.0, 0.8333, 0.1324], ["N", 1.0, 0.3333, 0.1324], ["Ga", 0.1667, 0.6667, 0.1768], ["Ga", 0.3333, 1.0, 0.1768], ["Ga", 0.1667, 0.1667, 0.1768], ["Ga", 0.3333, 0.5, 0.1768], ["Ga", 0.5, 0.8333, 0.1768], ["Ga", 0.5, 0.3333, 0.1768], ["Ga", 0.6667, 0.6667, 0.1768], ["Ga", 0.8333, 1.0, 0.1768], ["Ga", 0.6667, 0.1667, 0.1768], ["Ga", 0.8333, 0.5, 0.1768], ["Ga", 0.0, 0.8333, 0.1768], ["Ga", 1.0, 0.3333, 0.1768], ["N", 0.0, 0.5, 0.1913], ["N", 0.1667, 0.8333, 0.1913], ["N", 0.0, 0.0, 0.1913], ["N", 0.1667, 0.3333, 0.1913], ["N", 0.3333, 0.6667, 0.1913], ["N", 0.3333, 0.1667, 0.1913], ["N", 0.5, 0.5, 0.1913], ["N", 0.6667, 0.8333, 0.1913], ["N", 0.5, 0.0, 0.1913], ["N", 0.6667, 0.3333, 0.1913], ["N", 0.8333, 0.6667, 0.1913], ["N", 0.8333, 0.1667, 0.1913], ["Ga", 0.0, 0.5, 0.2357], ["Ga", 0.1667, 0.8333, 0.2357], ["Ga", 0.0, 0.0, 0.2357], ["Ga", 0.1667, 0.3333, 0.2357], ["Ga", 0.3333, 0.6667, 0.2357], ["Ga", 0.3333, 0.1667, 0.2357], ["Ga", 0.5, 0.5, 0.2357], ["Ga", 0.6667, 0.8333, 0.2357], ["Ga", 0.5, 0.0, 0.2357], ["Ga", 0.6667, 0.3333, 0.2357], ["Ga", 0.8333, 0.6667, 0.2357], ["Ga", 0.8333, 0.1667, 0.2357], ["N", 0.1667, 0.6667, 0.2503], ["N", 0.3333, 1.0, 0.2503], ["N", 0.1667, 0.1667, 0.2503], ["N", 0.3333, 0.5, 0.2503], ["N", 0.5, 0.8333, 0.2503], ["N", 0.5, 0.3333, 0.2503], ["N", 0.6667, 0.6667, 0.2503], ["N", 0.8333, 1.0, 0.2503], ["N", 0.6667, 0.1667, 0.2503], ["N", 0.8333, 0.5, 0.2503], ["N", 0.0, 0.8333, 0.2503], ["N", 1.0, 0.3333, 0.2503], ["H", 0.3333, 1.0, 0.2734], ["H", 0.1667, 0.1667, 0.2734], ["H", 0.3333, 0.5, 0.2734], ["H", 0.5, 0.8333, 0.2734], ["H", 0.6667, 0.6667, 0.2734], ["H", 0.6667, 0.1667, 0.2734], ["H", 0.8333, 0.5, 0.2734], ["H", 0.0, 0.8333, 0.2734], ["H", 1.0, 0.3333, 0.2734], ["Hf", 0.7381, 0.694, 0.8339], ["O", 0.9837, 0.9713, 0.6777], ["O", 0.0706, 0.9812, 0.8623], ["O", 0.216, 0.8417, 0.6797], ["O", 0.9664, 0.1843, 0.8447], ["Hf", 0.4305, 0.3805, 0.8301], ["Hf", 0.6374, 0.1478, 0.9312], ["O", 0.9943, 0.4983, 0.956], ["O", 0.1856, 0.2642, 0.7394], ["O", 0.8584, 0.3326, 0.8437], ["O", 0.6789, 0.3213, 0.9589], ["O", 0.6996, 0.2384, 0.7952], ["Hf", 0.8689, 0.0173, 0.9344], ["O", 0.0096, 0.1539, 0.9029], ["O", 0.0835, 0.0408, 0.7853], ["O", 0.518, 0.2512, 0.709], ["Ti", 0.1281, 0.1343, 0.7035], ["O", 0.7844, 0.0272, 0.7954], ["O", 0.2878, 0.676, 0.9026], ["O", 0.8866, 0.7743, 0.7469], ["O", 0.7455, 0.0664, 0.9026], ["O", 0.3704, 0.5242, 0.735], ["O", 0.7281, 0.3802, 0.6749], ["O", 0.3054, 0.6642, 0.9589], ["O", 0.2236, 0.9343, 0.9098], ["Hf", 0.3698, 0.047, 0.7032], ["O", 0.3775, 0.7572, 0.7269], ["O", 0.4569, 0.9266, 0.7931], ["O", 0.152, 0.3591, 0.9596], ["O", 0.6288, 0.653, 0.7246], ["O", 0.1983, 0.5962, 0.7809], ["Hf", 0.5965, 0.9011, 0.8767], ["Hf", 0.9095, 0.2653, 0.8829], ["Hf", 0.8232, 0.8376, 0.7067], ["O", 0.3368, 0.0098, 0.8474], ["Hf", 0.4474, 0.3586, 0.9268], ["O", 0.5513, 0.2886, 0.8401], ["Hf", 0.5855, 0.8577, 0.8097], ["O", 0.7234, 0.9158, 0.7368], ["O", 0.6577, 0.5171, 0.9151], ["Hf", 0.3723, 0.58, 0.8755], ["O", 0.3298, 0.637, 0.6763], ["Hf", 0.7621, 0.4285, 0.8251], ["O", 0.5617, 0.7285, 0.9031], ["O", 0.4941, 0.505, 0.679], ["Hf", 0.6172, 0.2528, 0.751], ["O", 0.5074, 0.2093, 0.912], ["O", 0.6992, 0.8382, 0.9581], ["Hf", 0.1667, 0.424, 0.7589], ["Hf", 0.0002, 0.7119, 0.7729], ["Hf", 0.6546, 0.0204, 0.7107], ["O", 0.1611, 0.8201, 0.9595], ["Hf", 0.019, 0.8292, 0.9293], ["O", 0.4476, 0.7579, 0.8478], ["Hf", 0.8384, 0.4977, 0.9309], ["O", 0.6932, 0.7586, 0.7911], ["O", 0.2402, 0.0674, 0.7326], ["O", 0.0719, 0.4595, 0.7253], ["O", 0.1454, 0.7405, 0.7406], ["O", 0.3363, 0.4599, 0.914], ["Hf", 0.8796, 0.9358, 0.7711], ["O", 0.8888, 0.5316, 0.7913], ["Hf", 0.6444, 0.4717, 0.7049], ["O", 0.8484, 0.6721, 0.9577], ["Hf", 0.5401, 0.574, 0.7678], ["O", 0.2559, 0.1781, 0.8236], ["Hf", 0.3213, 0.8282, 0.932], ["O", 0.7643, 0.2044, 0.7334], ["O", 0.9708, 0.0257, 0.7297], ["O", 0.0197, 0.5326, 0.6755], ["O", 0.2782, 0.1302, 0.6762], ["O", 0.8434, 0.8378, 0.913], ["Ti", 0.8673, 0.2082, 0.8116], ["O", 0.8012, 0.6646, 0.6811], ["O", 0.8008, 0.1343, 0.9584], ["O", 0.8139, 0.5856, 0.8521], ["O", 0.4856, 0.9855, 0.9585], ["O", 0.9764, 0.6615, 0.908], ["O", 0.4755, 0.9715, 0.9006], ["O", 0.9331, 0.8085, 0.8083], ["O", 0.0064, 0.2969, 0.7861], ["Ti", 0.3204, 0.7682, 0.7685], ["O", 0.8108, 0.1684, 0.6797], ["Ti", 0.1913, 0.4926, 0.9332], ["O", 0.1276, 0.2657, 0.6788], ["Hf", 0.8762, 0.3626, 0.7023], ["O", 0.7158, 0.856, 0.8479], ["O", 0.4569, 0.7075, 0.7801], ["Hf", 0.1332, 0.1825, 0.8663], ["O", 0.3524, 0.2335, 0.9597], ["O", 0.3556, 0.4028, 0.7876], ["O", 0.6545, 0.8391, 0.6812], ["O", 0.7884, 0.3214, 0.9065], ["O", 0.79, 0.445, 0.7297], ["Hf", 0.2686, 0.1898, 0.7696], ["Hf", 0.1387, 0.9572, 0.8228], ["O", 0.5661, 0.4195, 0.7492], ["Ti", 0.3602, 0.0747, 0.8879], ["O", 0.5293, 0.5374, 0.9583], ["Hf", 0.5048, 0.1012, 0.8181], ["O", 0.0775, 0.4225, 0.8988], ["O", 0.5097, 0.0077, 0.6776], ["O", 0.5329, 0.5622, 0.8546], ["O", 0.182, 0.8346, 0.7956], ["O", 0.4409, 0.1746, 0.7812], ["O", 0.6218, 0.5119, 0.8062], ["O", 0.2684, 0.3947, 0.8524], ["Hf", 0.1871, 0.6694, 0.7028], ["O", 0.3147, 0.2188, 0.8888], ["Ti", 0.4625, 0.6335, 0.7039], ["Ti", 0.6658, 0.6838, 0.9305], ["O", 0.6245, 0.0375, 0.8409], ["O", 0.0099, 0.9932, 0.9584], ["O", 0.5057, 0.0421, 0.7358]]}, "definitions": "The barrier for holes is the channel's valence edge less the insulator's, and that for electrons is the insulator's conduction edge less the channel's. By our own rule, the glass's valence edge passes over one filled level for every 20 anions, which in oxides usually puts it 0.2 to 0.7 eV under the highest, and with nitrogen can put it further. Its conduction edge passes over up to as many empty levels that are spread over fewer than ten atoms.", "run_times": ["r²SCAN and HSE06 on the channel's crystal (4 atoms): 11 s on 16 vCPUs (Intel Xeon).", "melt, quench and vibrations of the glass with PET-MAD, 6 runs (105 atoms): 1,038 to 2,885 s each on 4 vCPUs (AMD EPYC, Intel Xeon).", "r²SCAN relaxation of the glass in the DFT code, 6 runs (105 atoms): 262 to 854 s each on 16 vCPUs (AMD EPYC, Intel Xeon).", "levels of the glass in the DFT code, once with HSE06 and twice with dielectric-dependent PBE0, 6 runs (105 atoms): 416 to 771 s each on 16 vCPUs (AMD EPYC, Intel Xeon).", "melt and quench of the insulator on the channel with PET-MAD, 10 runs (282 atoms): 707 to 2,225 s each on 16 vCPUs (AMD EPYC, Intel Xeon).", "r²SCAN relaxation of the stack in the DFT code, 10 runs (372 atoms): 356 to 1,303 s each on 16 vCPUs (AMD EPYC, Intel Xeon)."]}